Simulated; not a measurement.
{"formula": "CaScB4", "space_group": "P6/mmm", "property": "plasma frequency and Fermi velocity", "method": {"name": "r²SCAN", "program": "The DFT code and BoltzTraP2 26.3.1", "known_error": "In our tests on 28 metals, its plasma frequencies missed the measured ones by 13% in the median and were mostly too high, most of all in the magnets Fe and FeSn, at 1.7 and 2.6 times the measured."}, "notes": ["BoltzTraP2 interpolated the bands from 595 irreducible k-points. The sums over the Fermi surface are at 300 K, without spin–orbit coupling. The plasma frequency is Drude's, unscreened. All electrons are taken to have one mean free path λ, which isn't calculated. Correlations that make electrons heavier are left out."], "values": {"plasma_frequency_eV": 3.96, "rms_fermi_velocity_1e5_m_per_s": 6.1, "resistivity_times_mean_free_path_1e-16_ohm_m2": 19.6, "lowest_plasma_frequency_eV": 1.37, "highest_plasma_frequency_eV": 4.75, "resistivity_times_mean_free_path_along_best_axis_1e-16_ohm_m2": 13.7, "resistivity_times_mean_free_path_along_worst_axis_1e-16_ohm_m2": 134}, "structure": {"cell": {"a": 3.188, "c": 7.55}, "sites": [["Ca", "1a", 0, 0, 0], ["Sc", "1b", 0, 0, 0.5], ["B", "4h", "1/3", "2/3", 0.2724]], "relaxed_in": "r²SCAN", "starting_structure": "a calculated one from the Open Quantum Materials Database"}, "ground_state": {"method": "r²SCAN", "program": "dft", "energy_above_hull_meV_per_atom": 77, "magnetic_order": "none"}, "notes_on_the_results": {"notes": ["The plasma frequency is 4.75 eV in the ab plane and 1.37 along c, with a root mean square of 3.96. On their own k-mesh, these sums have 0.18 states per eV and atom at the Fermi level.", "The resistivity times λ is 13.7 × 10⁻¹⁶ Ω m² in the ab plane and 134 along c, with a harmonic mean of 19.6."]}, "run_times": {"this_property": ["r²SCAN single point with band energies, 4 runs (6 atoms, 864 k-points): from 6 s (bands at 108 k-points) to 12 s (bands at 320 k-points) on 4 vCPUs (Intel Xeon), summing to 33 s.", "r²SCAN single point with band energies (6 atoms, 864 k-points, bands at 595 k-points): 7 s on 16 vCPUs (Intel Xeon).", "BoltzTraP2, band interpolation and Boltzmann transport, 3 runs (6 atoms, 6 bands): from 7 s (108 irreducible k-points) to 9 s (595 irreducible k-points) on 4 vCPUs (Intel Xeon), summing to 24 s.", "Together these used 5.7 vCPU-minutes."]}}